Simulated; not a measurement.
{"material": "amorphous La₃₀Zr₂₇Ta₂₅Al₁₈ oxide", "family": "amorphous high-κ oxides", "design": {"base": "Zr", "second": "La", "second_percent": 30, "third": "Al", "third_percent": 18, "fourth": "Ta", "fourth_percent": 25, "nitrogen": 0}, "nominal_atomic_percent": {"Al": 6.24, "La": 10.4, "O": 65.34, "Ta": 8.67, "Zr": 9.36}, "method": "One cell of this glass, which learned potentials quenched from the melt and DFT then relaxed. One cell's values scatter about the glass's. Springs kept the hot anions from pairing. So fast a quench leaves more disorder than a real glass has, and the composition may really crystallise or unmix. VASP then calculated the cells in r²SCAN+rVV10 at one k-point, without spin. A cell counts as relaxed if no force is over 0.15 eV/Å. A learned potential proposes how the ions follow a strain or a field, and directions in which it slides are pinned. That can leave one cell's modulus a fifth too high. The moduli are Voigt's averages, an upper bound. Neighbours are counted within 1.32 times the cation's usual distance to its three nearest anions, and their means are over the cations. The mean bond length averages each kind of bond's median. The formation energy is from the elements' crystals and molecules, whose runs had their own cutoff and k-meshes, with no correction. The electrons' responses are plain r²SCAN's. The spectrum is of independent electrons on a finer mesh, with the empty bands raised by HSE06's shift. Tauc's line is fitted where α is 30,000 to 200,000 per cm, and no gap is given where it ends well below the cells' lowest transitions. The index is at 633 nm, from ε∞ in a finite field, with that spectrum's dispersion.", "check_against_measurements": {"summary": "Against measurements on dense films and bulk glasses of oxides and oxynitrides, this method's mean error, and its root-mean-square error in a change, were: density 1% low and 5% (45 cases); Young's modulus 18% low and 21% (29 cases); index 1% high and 3% (34 cases); dielectric constant κ 3% low and 37% (76 cases); Tauc gap 13% low and 23% (31 cases, and 1 with no value). Over amorphous materials of all sorts, they were 1% high and 2% for 50 bond lengths, and 1% high and 13% for 53 coordination numbers. No formation energy or thermal conductivity was compared.", "properties": {"density": {"bar": "met", "least_change_taken_as_resolved": "12%"}, "Young's modulus": {"bar": "missed, with an error in a change of 21% (23% among films), against a bar of 11% and 64% for predicting no change", "least_change_taken_as_resolved": "26%"}, "refractive index": {"bar": "missed, with an error in a change of 4.1% among films, against a bar of 3.5% and 19% for predicting no change", "least_change_taken_as_resolved": "7%"}, "dielectric constant κ": {"bar": "missed, with an error in a change of 37% (45% among films), against a bar of 15% and 90% for predicting no change", "least_change_taken_as_resolved": "57%"}, "Tauc gap": {"bar": "missed, with an error in a change of 23%, against a bar of 9% and 39% for predicting no change", "least_change_taken_as_resolved": "26%"}, "mean bond length": {"bar": "missed, with an error in a change of 2.7% among films, against a bar of 2% and 22% for predicting no change", "least_change_taken_as_resolved": "4%"}, "mean coordination number": {"bar": "missed, with an error in a change of 13% (15% among films), against a bar of 10% and 69% for predicting no change", "least_change_taken_as_resolved": "17%"}}}, "known_limit": "In the comparison with measurements, five of nine films with much La or Zr had a calculated κ of 1.6 to 1.8 times the measured one, though two of LaLuO₃ had a third too little. So a rise in κ that comes from adding either may not be real.", "atoms_in_the_cell": {"Al": 6, "La": 11, "O": 66, "Ta": 9, "Zr": 9}, "density_g_per_cm3": 6.381, "youngs_modulus_gpa": 108.709, "mean_coordination": 6.257, "mean_bond_length_angstrom": 2.199, "formation_energy_ev_per_atom": -3.487, "static_dielectric_constant": 23.411, "refractive_index": 2.069, "tauc_gap_ev": 4.971, "bulk_modulus_gpa": 85.745, "shear_modulus_gpa": 42.178, "electronic_dielectric_constant": 4.142, "hse06_gap_between_levels_at_gamma_ev": 4.873, "failures": [], "structure_from_the_learned_potential": {"cubic_cell_side_angstrom": 11.123, "positions_angstrom": {"Al": [[5.153, 9.355, 9.722], [0.567, 6.687, 2.094], [1.839, 3.048, 9.237], [3.05, 5.29, 0.72], [9.936, 10.021, 4.492], [2.564, 2.026, 6.621]], "La": [[2.662, 1.171, 0.616], [7.806, 3.879, 8.271], [9.949, 8.47, 7.743], [9.19, 6.424, 4.734], [5.752, 6.572, 2.859], [2.22, 7.87, 4.879], [10.875, 5.462, 10.514], [1.093, 3.758, 3.614], [5.464, 10.639, 3.525], [10.333, 1.89, 6.623], [10.11, 9.7, 0.683]], "O": [[7.187, 0.221, 1.724], [2.679, 6.449, 7.822], [2.21, 7.673, 10.779], [5.902, 7.619, 9.856], [9.611, 0.646, 4.732], [3.909, 8.361, 8.725], [3.448, 3.522, 4.039], [4.89, 8.513, 6.248], [6.133, 4.931, 9.505], [6.417, 1.752, 3.766], [8.827, 0.397, 10.478], [2.759, 10.694, 8.969], [3.639, 5.131, 10.167], [0.913, 2.918, 10.717], [9.091, 8.963, 5.63], [9.193, 9.978, 2.892], [10.654, 7.418, 0.923], [3.965, 6.658, 1.302], [5.55, 2.986, 6.245], [6.034, 4.208, 1.466], [7.885, 2.681, 0.189], [11.004, 5.869, 3.466], [1.786, 9.098, 7.23], [2.157, 10.198, 1.844], [2.184, 5.47, 5.344], [4.545, 8.736, 2.637], [6.441, 10.306, 10.444], [1.845, 7.742, 2.632], [3.279, 10.204, 4.945], [3.455, 2.531, 9.722], [6.952, 7.873, 4.589], [1.404, 1.725, 8.021], [5.137, 5.517, 6.994], [4.06, 9.601, 0.016], [8.091, 4.588, 5.879], [9.984, 3.941, 0.916], [0.417, 9.209, 9.514], [3.902, 1.012, 2.867], [7.503, 8.0, 7.667], [5.27, 1.733, 0.59], [1.397, 5.343, 1.264], [4.235, 6.353, 4.555], [8.506, 3.116, 3.46], [5.793, 4.339, 4.175], [10.633, 10.87, 7.576], [11.122, 4.089, 6.0], [3.945, 0.946, 6.798], [0.965, 4.412, 8.605], [6.554, 10.703, 5.788], [8.105, 5.939, 0.176], [10.015, 1.113, 1.591], [0.423, 0.463, 10.523], [8.833, 8.44, 10.091], [8.874, 5.976, 8.701], [6.31, 1.938, 9.145], [2.908, 3.72, 6.845], [5.427, 10.384, 8.157], [1.495, 1.579, 5.301], [7.982, 5.832, 2.909], [3.567, 3.627, 1.194], [9.688, 2.769, 8.938], [7.79, 1.995, 6.515], [0.423, 6.834, 8.629], [0.563, 9.849, 4.361], [1.38, 1.717, 2.562], [0.08, 6.876, 6.176]], "Ta": [[4.143, 4.72, 5.531], [0.926, 10.968, 8.85], [7.745, 7.004, 9.83], [1.934, 7.982, 8.943], [6.737, 8.814, 6.156], [7.147, 3.192, 5.023], [7.037, 0.809, 11.022], [1.053, 5.387, 6.944], [3.182, 8.57, 1.315]], "Zr": [[8.675, 0.996, 2.939], [5.954, 1.125, 7.286], [4.865, 2.874, 2.699], [5.045, 3.441, 10.581], [1.893, 0.17, 3.765], [10.055, 2.148, 10.896], [3.681, 9.993, 7.075], [8.134, 4.337, 1.596], [4.605, 6.26, 8.749]]}}, "structure_relaxed_by_dft": {"cubic_cell_side_angstrom": 11.057, "positions_angstrom": {"Al": [[5.103, 9.311, 9.68], [0.561, 6.643, 2.076], [1.879, 3.039, 9.169], [3.026, 5.246, 0.681], [9.861, 9.956, 4.518], [2.524, 2.024, 6.562]], "La": [[2.713, 1.086, 0.554], [7.779, 3.91, 8.174], [9.855, 8.404, 7.761], [9.14, 6.399, 4.729], [5.725, 6.536, 2.818], [2.206, 7.826, 4.874], [10.782, 5.404, 10.433], [1.042, 3.714, 3.505], [5.439, 10.557, 3.521], [10.258, 1.875, 6.591], [10.025, 9.628, 0.706]], "O": [[7.172, 0.13, 1.695], [2.67, 6.451, 7.728], [2.193, 7.623, 10.731], [5.83, 7.588, 9.865], [9.559, 0.643, 4.718], [3.881, 8.332, 8.669], [3.407, 3.473, 3.995], [4.845, 8.455, 6.217], [6.163, 4.983, 9.456], [6.423, 1.745, 3.675], [8.81, 0.387, 10.382], [2.75, 10.661, 8.939], [3.636, 5.107, 10.067], [0.96, 2.896, 10.652], [8.965, 8.933, 5.662], [9.101, 9.873, 2.933], [10.59, 7.377, 0.907], [3.931, 6.612, 1.28], [5.497, 2.949, 6.171], [6.013, 4.208, 1.421], [7.892, 2.62, 0.294], [10.919, 5.838, 3.44], [1.741, 9.104, 7.226], [2.081, 10.106, 1.824], [2.152, 5.423, 5.289], [4.536, 8.69, 2.605], [6.409, 10.237, 10.368], [1.837, 7.684, 2.628], [3.256, 10.153, 4.916], [3.499, 2.512, 9.619], [6.873, 7.842, 4.542], [1.382, 1.723, 7.97], [5.122, 5.449, 6.936], [4.0, 9.612, 0.018], [8.005, 4.603, 5.841], [9.998, 3.895, 0.987], [0.393, 9.143, 9.485], [3.878, 0.982, 2.831], [7.391, 7.876, 7.662], [5.276, 1.729, 0.602], [1.39, 5.299, 1.26], [4.205, 6.324, 4.513], [8.529, 3.092, 3.485], [5.752, 4.303, 4.12], [10.536, 10.81, 7.533], [10.987, 4.089, 5.974], [3.903, 0.957, 6.757], [1.0, 4.411, 8.568], [6.504, 10.655, 5.778], [8.13, 5.856, 0.172], [9.964, 1.057, 1.608], [0.445, 0.453, 10.487], [8.724, 8.388, 10.063], [8.872, 5.972, 8.632], [6.321, 1.963, 9.121], [2.864, 3.713, 6.807], [5.388, 10.34, 8.121], [1.449, 1.589, 5.244], [7.945, 5.804, 2.908], [3.554, 3.596, 1.152], [9.63, 2.829, 8.954], [7.743, 2.003, 6.473], [0.419, 6.785, 8.562], [0.544, 9.766, 4.359], [1.379, 1.686, 2.493], [0.077, 6.883, 6.129]], "Ta": [[4.101, 4.68, 5.465], [0.91, 10.899, 8.797], [7.66, 6.927, 9.775], [1.917, 7.942, 8.894], [6.707, 8.756, 6.133], [7.12, 3.179, 4.968], [7.025, 0.794, 10.949], [1.028, 5.355, 6.892], [3.149, 8.508, 1.302]], "Zr": [[8.599, 0.966, 2.931], [5.908, 1.143, 7.257], [4.838, 2.851, 2.646], [5.063, 3.441, 10.508], [1.865, 0.166, 3.723], [10.057, 2.119, 10.867], [3.66, 9.951, 7.026], [8.128, 4.302, 1.608], [4.588, 6.254, 8.655]]}}, "run_times": ["melt and quench on the learned potential PET-MAD-S 1.6 (with VASP's single points, to correct its pressure), 6 runs (98 to 101 atoms): 7,258 to 11,271 s each on 4 vCPUs (AMD EPYC).", "r²SCAN+rVV10 relaxation in VASP, 6 runs (98 to 101 atoms): 764 to 1,901 s each on 16 vCPUs (AMD EPYC).", "r²SCAN response to a field in VASP, 4 runs (98 to 101 atoms): 1,884 to 4,570 s each on 16 vCPUs (AMD EPYC, Intel Xeon).", "r²SCAN+rVV10 force constants in VASP, 4 runs (98 to 101 atoms): 658 to 1,264 s each on 16 vCPUs (AMD EPYC, Intel Xeon).", "r²SCAN+rVV10 elastic constants in VASP, 6 runs (98 to 101 atoms): 1,264 to 3,439 s each on 16 vCPUs (AMD EPYC).", "HSE06 levels in VASP, 4 runs (98 to 101 atoms): 418 to 577 s each on 16 vCPUs (AMD EPYC).", "r²SCAN optical spectrum in VASP, 4 runs (98 to 101 atoms): 724 to 1,435 s each on 16 vCPUs (AMD EPYC).", "r²SCAN response to a field in VASP (again, by damped steps, as the Born charges had missed their sum rule) (98 atoms): 2,878 s on 16 vCPUs (Intel Xeon)."]}